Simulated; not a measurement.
{"formula": "LaAu5Ga2Sn", "space_group": "P4/mmm", "property": "Mössbauer parameters", "of": {"nucleus": "119Sn"}, "method": {"name": "r²SCAN", "program": "dft", "known_error": "In our tests its isomer shifts missed 27 measured ones by 0.12 mm/s on average, and its splittings were typically a quarter off, and too large for tin(II)."}, "notes": ["The parameters are for atoms at rest. Velocities are for the γ ray of 23.87 keV. The splitting has the sign of eQVzz, for the excited level's tabulated quadrupole moment Q of −132 mb (Stone, IAEA, INDC(NDS)-0833, 2021).", "The isomer shift is against CaSnO₃ or SnO₂, from the density at the nucleus by a straight line that is fitted to the measured shifts of 27 sites. How well it ranks similar crystals hasn't been tested.", "Spin–orbit coupling is left out, which can move the gradients at and beside Au and Sn. In our tests it moved some heavy elements' by next to nothing, and Bi's in Bi₂Se₃ by over half."], "structure": {"cell": {"a": 4.543, "c": 8.788}, "sites": [["La", "1a", 0, 0, 0], ["Au", "1d", 0.5, 0.5, 0.5], ["Au", "4i", 0, 0.5, 0.2797], ["Ga", "2h", 0.5, 0.5, 0.1421], ["Sn", "1b", 0, 0, 0.5]], "relaxed_in": "r²SCAN", "starting_structure": "a calculated one from the Alexandria database"}, "values": {"sites": {"Sn": {"isomer_shift_mm_per_s": 2.43, "quadrupole_splitting_mm_per_s": 0.24, "Vzz_1e21_V_per_m2": -2.87, "asymmetry": 0, "Vzz_axis": "along c"}}}, "ground_state": {"method": "r²SCAN", "program": "dft", "energy_above_hull_meV_per_atom": 38, "magnetic_order": "none"}, "notes_on_the_results": {"notes": ["By Löwdin's projections, Sn's valence shell holds 1.75 s and 2.93 p electrons, of which the p orbital along the axis of Vzz holds 0.97 electrons, and the two across it 0.98 each on average. These counts move charge from anions to cations, so they compare only between sites with like neighbours, and to about 0.03 electron. In our tests an imbalance of under 0.2 electron followed the gradient poorly. In a few test crystals an s electron was worth about +3.6 mm/s of shift, and a p electron −0.4."]}, "run_times": {"this_property": ["r²SCAN single point with electric field gradients (9 atoms, 2,250 k-points): 17 s on 16 vCPUs (AMD EPYC).", "r²SCAN single point with electric field gradients (9 atoms, 980 k-points): 33 s on 4 vCPUs (AMD EPYC).", "r²SCAN single point (9 atoms, 486 k-points): 33 s on 4 vCPUs (AMD EPYC).", "Together these used 8.9 vCPU-minutes."]}}